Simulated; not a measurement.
{"formula": "Ca2MgF6", "space_group": "P4_2/mnm", "property": "band gap under pressure", "method": {"name": "r²SCAN, from cells of slightly less and more volume with the shape and atoms relaxed, at 0 K", "program": "dft", "known_error": "In our tests of r²SCAN on nine mostly stiff crystals without moments, the gap's dE/d ln V was on average 1.0 eV from the measured one and its dE/dP 7 meV per GPa, though a soft crystal's error per GPa can be many times that."}, "notes": ["The remaining notes are on the crystal's structure and ground state.", "The gap of a halide in r²SCAN is typically 25 to 35% too narrow, by our tests."], "values": {"gap_slope_with_pressure_meV_per_GPa": 56.6, "gap_slope_with_log_volume_eV": -4.57, "least_direct_gap_slope_with_log_volume_eV": -4.57, "hydrostatic_bulk_modulus_GPa": 80.8}, "structure": {"cell": {"a": 4.995, "c": 10.111}, "sites": [["Ca", "4e", 0, 0, 0.334], ["Mg", "2a", 0, 0, 0], ["F", "4f", 0.2846, 0.2846, 0], ["F", "8j", 0.315, 0.315, 0.349]], "relaxed_in": "r²SCAN", "starting_structure": "a calculated one from the Alexandria database"}, "ground_state": {"method": "r²SCAN", "program": "dft", "energy_above_hull_meV_per_atom": 70, "band_gap_eV": 7.64, "magnetic_order": "none"}, "notes_on_the_results": {"notes": ["With 2% less and more volume (steps of 0.02 in ln V), and the shape and atoms relaxed, the pressure changes by +1.69 and −1.54 GPa, which is a bulk modulus of 80.8 GPa. Each 1% of volume changes a by 0.38% and c by 0.24%.", "The r²SCAN gap changes by +92 meV when squeezed and by −91 meV when stretched, so dE/d ln V is −4.57 eV and dE/dP is 56.6 meV per GPa.", "The gap stays direct, so the least direct gap has nearly the same slope."]}, "run_times": {"this_property": ["r²SCAN relaxation in a fixed cell, 5 runs (18 atoms, 144 k-points): from 8 s (2 steps) to 11 s (4 steps) on 16 vCPUs (AMD EPYC), summing to 46 s.", "r²SCAN single point with band energies, 3 runs (18 atoms, 75 k-points, bands at 15 k-points): 11 s each on 4 vCPUs (AMD EPYC), summing to 33 s.", "Together these used 14 vCPU-minutes."]}}